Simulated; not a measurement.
{"formula": "KTl2RuCl6", "space_group": "Pmmn", "property": "altermagnetism and spin splitting", "method": {"name": "r²SCAN+rVV10", "program": "dft", "known_error": "Its classing of a given order agreed with a second analysis for all 137 antiferromagnets in our tests, so it is as sure as the calculated order and structure."}, "notes": ["These values belong to the calculated collinear order, which may well not be the real one, and another order would have others.", "The values leave out spin–orbit coupling.", "The remaining notes are on the crystal's structure and ground state.", "Without a U, the gap in r²SCAN+rVV10 of a compound with moments on an open d shell can be several times too narrow.", "The magnetic orders were compared without spin–orbit coupling, which is strong on Ru, and can change which is lowest.", "r²SCAN+rVV10 can choose the wrong magnetic order, or give one to a crystal that really has none."], "caution": "The crystal's structure or ground state is in some doubt; see the notes after the results.", "structure": {"origin_choice": 2, "cell": {"a": 6.938, "b": 10.356, "c": 8.203}, "sites": [["K", "2a", 0.25, 0.25, 0.1858], ["Tl", "4e", 0.25, 0.0435, 0.6832], ["Ru", "2b", 0.25, 0.75, 0.3041], ["Cl", "4e", 0.25, 0.523, 0.306], ["Cl", "4f", 0.5093, 0.25, 0.8981], ["Cl", "4f", 0.509, 0.25, 0.49]], "relaxed_in": "r²SCAN+rVV10", "starting_structure": "a calculated one from the Alexandria database"}, "values": {"is_altermagnet": false, "largest_spin_moment_within_a_sphere_μB": 0.71}, "ground_state": {"method": "r²SCAN+rVV10", "program": "dft", "energy_above_hull_meV_per_atom": 52, "magnetic_order": "antiferromagnetic"}, "notes_on_the_results": {"notes": ["In the calculated order, spins are opposed in all of the Ru–Ru pairs at 6.94 Å and in half at 7.01 Å. The real crystal's pattern can be another.", "It isn't an altermagnet, since a translation takes one spin's atoms to the other's, which makes the two spins' bands the same at every k-point. None of the orders that were searched is one.", "The remaining notes are on the crystal's structure and ground state.", "The ground state's band edges weren't searched for again with spin–orbit coupling, so its gap with that may be too wide."]}}